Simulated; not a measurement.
{"formula": "Na3Tm2BiS6", "space_group": "C2/m", "property": "orbital make-up of the electronic states", "method": {"name": "r²SCAN, with Löwdin's projections of the states", "program": "our DFT code", "known_error": "In our tests on 61 crystals, our DFT code and VASP agreed within 0.05 eV on a centre and 1 point on a share nine times in ten, but another choice of orbitals often changes a share by 10 to 60% of itself, and typically moves a centre by 0.1 eV, or by 0.3 for an early metal's d and 0.7 for a metal's p."}, "notes": ["Our DFT code projects the states on free atoms' orbitals, made orthogonal by Löwdin's method, and our own script averages over energy, so counts and shares are approximate.", "A shell's centre is the mean energy of the middle 80% of its filled states, over all its element's atoms, and its marks are the means around their 10% and 90% points. Its count includes its share of the bonds, so a formally empty shell has one too.", "Energies are from the valence-band top, and states are counted down to −17 eV. A shell may have gaps between its marks, so its centre is a mean and needn't be a level. Weight in a distant band can pull a mark far out, and the centre too.", "The shares of the highest filled and the lowest empty state are means over any states that are degenerate with them. Those within 0.3 eV can differ, since a flatter band nearby can outweigh that state.", "The rest of the states lies in shells that aren't named, such as most elements' outer s, or in no orbital, as between the atoms. Most metals' empty p shells aren't projected on, so their neighbours' counts and shares take in part of that weight.", "The d shell of Tm is wide enough to take in part of the neighbours' states, so its weight in the filled states can be too high.", "These states are calculated without spin–orbit coupling, which would split Bi 6p.", "The remaining notes are on the crystal's structure and ground state.", "Tm is calculated as trivalent, with its 4f electrons held in the core, so their moment and levels are left out. Its PAW file is pslibrary's, regenerated with an added f projector that was set by agreement with VASP.", "Tm's empty 4f level may really lie below the conduction band, and narrow the gap.", "Without spin–orbit coupling, the gap in r²SCAN of a compound of Pb, Bi or Po can be far wider than the real one, as it is in PbTe and Bi₂Te₃.", "With spin–orbit coupling a gap in r²SCAN is usually too narrow, so it needn't be nearer the real one than the gap without.", "The ground state's values with spin–orbit coupling are our DFT code's without it, plus the changes that VASP finds in r²SCAN, since our DFT code can't add it with our PAW files that hold 4f electrons in the core."], "caution": "The crystal's structure or ground state is in some doubt; see the notes after the results.", "values": {"filled_shells": {"Tm 5d": {"electrons_per_atom": 1.8, "centre_eV": null, "lower_mark_eV": null, "upper_mark_eV": -1.1}, "Bi 6s": {"electrons_per_atom": 2.0, "centre_eV": -9.34, "lower_mark_eV": -12.9, "upper_mark_eV": -1.3}, "Bi 6p": {"electrons_per_atom": 2.1, "centre_eV": null, "lower_mark_eV": null, "upper_mark_eV": -2.1}, "S 3p": {"electrons_per_atom": 4.9, "centre_eV": -1.77, "lower_mark_eV": -3.4, "upper_mark_eV": -0.6}}, "shares_within_0.3_eV_of_the_valence_band_top_percent": {"S 3p": 79, "Bi 6s": 12, "Tm 5d": 7, "the rest": 2}, "shares_within_0.3_eV_of_the_conduction_band_bottom_percent": {"Tm 5d": 66, "S 3p": 10, "Bi 6p": 5, "the rest": 18}, "shares_of_the_highest_filled_state_percent": {"S 3p": 80, "Bi 6s": 13, "Tm 5d": 6, "the rest": 2}, "shares_of_the_lowest_empty_state_percent": {"Tm 5d": 71, "S 3p": 8, "the rest": 20}}, "structure": {"cell": {"a": 6.868, "b": 11.896, "c": 7.016, "beta": 109.08}, "sites": [["Na", "2a", 0, 0, 0], ["Na", "4g", 0, 0.3368, 0], ["Tm", "4h", 0, 0.1671, 0.5], ["Bi", "2d", 0, 0.5, 0.5], ["S", "4i", 0.2318, 0, 0.7288], ["S", "8j", 0.2487, 0.3278, 0.7287]], "relaxed_in": "r²SCAN", "starting_structure": "a calculated one from the Alexandria database"}, "ground_state": {"method": "r²SCAN", "program": "our DFT code", "energy_above_hull_meV_per_atom": 1, "magnetic_order_without_4f_moments": "none"}, "notes_on_the_results": {"notes": ["Part of Tm 5d lies far down, among the s bands, which pull its lower mark down to −11.6 eV, and can pull its centre too, which comes out at −3.48 eV, so neither is given as a value.", "Part of Bi 6p lies far down, among the s bands, which pull its lower mark down to −11.7 eV, and can pull its centre too, which comes out at −4.19 eV, so neither is given as a value.", "The remaining notes are on the crystal's structure and ground state.", "The ground state's band edges weren't searched for again with spin–orbit coupling, so its gap with that may be too wide."]}, "run_times": {"this_property": ["Our DFT code, r²SCAN single point with density of states (12 atoms, 100 k-points, 900-point k-mesh for the density of states): 22 s on 16 vCPUs (AMD EPYC)."]}}